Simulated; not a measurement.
{"formula": "Cs2Cu2USe4", "space_group": "C2/m", "property": "relaxed structure and formation energy", "method": {"name": "r²SCAN+rVV10", "program": "dft", "known_error": "On compounds of Pa to Cm in our tests, with or without rVV10, it missed over 50 measured formation enthalpies by 0.07 to 0.08 eV per atom and 147 volumes by 2.2% on average. Its competing phases and elements may have used any of our builds. Put on one zero, their energies agreed within 0.13 meV per atom in nine of ten, but about one magnetic run in fifty ended in another state."}, "notes": ["A learned potential took the relaxation's first steps, and DFT finished it. No distortion of lower symmetry was looked for, except any that an order of spins or orbitals brings, so the crystal may be unstable against one.", "The hull is built from a list of measured and predicted phases of these elements, in the same method. Most of those were relaxed by a learned potential and then loosely by DFT, which in a few left the potential's cell as it was.", "In our tests the cohesive energies of 22 transition metals missed by 0.4 eV per atom on average, and a compound carries its elements' errors in proportion.", "In our tests the cohesive energies of Th to Cm missed by up to 1 eV per atom.", "A label such as Se1 counts that element's sites, in the structure's order.", "The formation energy is relative to bcc Cs, fcc Cu, α-U and trigonal Se.", "Our list of phases has no other structure of this formula, so none was compared.", "A partly filled 5f shell has several states in r²SCAN, and a calculation can end in one that is up to 0.1 eV per atom above the lowest, with another gap and another ranking of the magnetic orders.", "The moments on uranium are the spins alone, without the orbital moment, which opposes the spin and is usually as large or larger. The real moments on uranium, and their order, may be quite different, or they may vanish.", "Uranium has no stable isotope, so this crystal is radioactive.", "Its gap is called direct or indirect in the zone of the magnetic cell, which is twice as large as the crystal's primitive cell and folds its bands. r²SCAN puts the filled 5f levels of uranium too high and the empty ones too low, so the real gap may be much wider than r²SCAN's.", "r²SCAN+rVV10 can choose the wrong magnetic order, or give one to a crystal that really has none."], "structure": {"cell": {"a": 15.009, "b": 4.15, "c": 8.351, "beta": 108.12}, "sites": [["Cs", "4i", 0.1394, 0, 0.5602], ["Cu", "4i", 0.3216, 0, 0.0168], ["U", "2a", 0, 0, 0], ["Se", "4i", 0.1957, 0, 0.1551], ["Se", "4i", 0.4781, 0, 0.2234]], "relaxed_in": "r²SCAN+rVV10", "before_relaxation": {"source": "a calculated one, made by putting other elements into a structure from the Materials Project or the Crystallography Open Database and relaxing it with the learned potential PET-OMat", "space_group": "C2/m", "cell": {"a": 15.157, "b": 4.194, "c": 8.452, "beta": 107.73}, "sites": [["Cs", "4i", 0.1393, 0, 0.5668], ["Cu", "4i", 0.3233, 0, 0.0163], ["U", "2a", 0, 0, 0], ["Se", "4i", 0.1945, 0, 0.1537], ["Se", "4i", 0.4798, 0, 0.2189]]}}, "values": {"formation_energy_eV_per_atom": -1.19, "energy_above_hull_meV_per_atom": 0, "cohesive_energy_eV_per_atom": 4.15, "band_gap_eV": 0.53, "gap_is_direct": false, "least_direct_gap_eV": 0.65, "density_g_per_cm3": 6.36, "volume_Å3_per_atom": 27.47, "magnetic_order": "antiferromagnetic", "kind_of_order_is_decided_in_this_method": true, "net_moment_μB_per_formula_unit": 0.0, "dimensions_of_bonding": 3, "is_polar": false, "nearest_neighbours_Å": {"Cu–Se": 2.44, "U–Se": 2.82, "Cs–Se": 3.53}, "neighbours": {"Cs": "7 Se at 3.53 to 3.73 Å", "Cu": "4 Se (1 at 2.44, 2 at 2.49 and 1 at 2.50 Å) and 2 Cu at 2.94 Å [CuSe₄ tetrahedron]", "U": "6 Se (2 at 2.82 and 4 at 2.88 Å) [USe₆ octahedron]", "Se1": "3 Cu (2 at 2.49 and 1 at 2.50 Å), 1 U at 2.82 Å and 3 Cs (2 at 3.53 and 1 at 3.73 Å)", "Se2": "1 Cu at 2.44 Å, 2 U at 2.88 Å and 4 Cs (2 at 3.56 and 2 at 3.72 Å)"}, "shortest_distances_of_other_pairs_Å": {"Cu–U": 3.42, "Cs–Cu": 3.94, "Cs–Cs": 3.99}, "lowest_mixture_of_other_formulas": [{"formula": "CsCuUSe3", "space_group": "Cmcm", "share_of_atoms": 0.667, "formation_energy_eV_per_atom": -1.346, "structure_is_from": "the Materials Project"}, {"formula": "CsCuSe", "space_group": "Cmcm", "share_of_atoms": 0.333, "formation_energy_eV_per_atom": -0.83, "structure_is_from": "Alexandria"}], "energy_above_that_mixture_meV_per_atom": -16}, "notes_on_the_results": {"notes": ["Through its 4 Se, Cu shares edges with 2 Cu and 2 U, and corners with 2 Cu (Cu–Se–Cu 113°) and 1 U. Through its 6 Se, U shares edges with 4 Cu and 2 U, and corners with 2 Cu. That count leaves out Cs.", "Its bands and formation energy have no values with spin–orbit coupling, since the further runs for that didn't find the crystal's gap again, even without the coupling. Those runs have no gap, with the coupling or without it."]}, "run_times": {"relaxation_and_ground_state": ["The learned potential PET-OMat, first guess at the structure, which DFT may not use (9 atoms): 14 s on 4 vCPUs (AMD EPYC).", "r²SCAN+rVV10 single point, 3 runs (9 atoms): from 11 s (36 k-points, spin-polarised) to 30 s (80 k-points, spin-polarised, light settings) on 4 vCPUs, summing to 55 s.", "r²SCAN+rVV10 single point, 11 runs (spin-polarised): from 11 s (9 atoms, 96 k-points, light settings) to 32 s (18 atoms, 40 k-points, light settings) on 16 vCPUs, summing to 4.0 min.", "r²SCAN+rVV10 relaxation, 3 runs (spin-polarised): from 61 s (18 atoms, 48 k-points, 2 steps) to 4.5 min (9 atoms, 160 k-points, 7 steps) on 16 vCPUs, summing to 8.3 min.", "r²SCAN+rVV10 single point, 2 runs (18 atoms, 80 k-points, spin-polarised): 2.0 to 3.4 min each on 16 vCPUs.", "r²SCAN+rVV10 single point with band energies, 3 runs (18 atoms, spin-polarised): from 11 s (36 k-points, bands at 11 k-points) to 37 s (80 k-points, bands at 115 k-points) on 16 vCPUs, summing to 84 s.", "r²SCAN+rVV10+SOC single point with band energies (18 atoms, 36 k-points, bands at 11 k-points): 5.3 min on 16 vCPUs (AMD EPYC).", "Together these used 6.6 vCPU-hours."]}}